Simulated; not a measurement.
{"formula": "InP", "crystal": "InP", "space_group": "F-43m", "property": "how much a point defect lowers the lattice thermal conductivity", "of": {"defect": "Pb on In's site", "site": "4a (0, 0, 0)", "charge": 1, "unpaired_electrons": 0, "guest's_distance_from_that_site_in_r²SCAN_Å": 0.0, "masses_amu": {"Pb": 207.2, "In": 114.8}, "1e20_per_cm3_as_percent_of_the_atoms": 0.26}, "series": ["Defects on In's site in InP, at a charge of +1, as scatterers of heat", "Pb on In's site in InP, at each charge, as a scatterer of heat", "Pb on In's site in different crystals, at a charge of +1, as a scatterer of heat"], "method": {"programs": "VASP 6.6.1 for the forces, phono3py 4.13 for three-phonon scattering and the Boltzmann equation, FourPhonon 1.3 for four-phonon scattering, and our own scripts for the sum over the three lowest branches, isotope scattering (by Tamura's formula), relaxations, force constants and T-matrix", "steps": ["The defect's spin and starting structure were taken from a separate search of ours in VASP, among several structures.", "It was relaxed in r²SCAN in supercells of 64 and 216 sites, and from r²SCAN's structure in HSE06 and in PBEsol in 64, each at that method's own lattice constants, in a uniform background charge. Since one k-point can distort a defect in the small supercell, r²SCAN relaxed it there with 4 symmetric ones, and the force that one alone then leaves was taken out of the other two methods' relaxations. Its distances and stretching constants are given for the large supercell in r²SCAN, and for the small one in the other two.", "In each of those, force constants were calculated for the guest and its first neighbours, and for any far-moved or spin-bearing atoms and their neighbours, by moves of ±0.02 Å, with symmetry used for equivalent atoms. In r²SCAN's small supercell that was done for the nearest 17 atoms, out to about the second neighbours, and every method takes the outer ones' part from there. HSE06 and PBEsol take the change from the small supercell to the large one from r²SCAN. Further out, to about 12 Å, the change in the force constants comes from the defect's strain and the pure crystal's third-order constants.", "Each phonon's rate of scattering is the T-matrix's, which holds to all orders for one defect in an endless crystal (after Mingo and others, 2010). It's averaged over the defect's orientations, multiplied by the concentration, and added to the phonon's other rates. A rate that is given for a frequency is a weighted mean over the phonons within about 12% of it, each scaled to it as the fourth power (or within about 20% and as the square, for the pure crystal's). So near a sharp resonance it can be far from the rate at that very frequency. Mass and bonds interfere, so their separate parts don't add up to the whole. A resonance here is a frequency at which one scattering channel's phase shift rises through an odd multiple of π/2, where that channel scatters as strongly as it can. It may be sharp or very broad, and is counted only if the shift goes on by at least 0.1π before it falls back. The shifts are found with the crystal's spectrum smoothed over about 0.2% of its highest frequency, so a resonance that needs a sharper feature of that spectrum, such as a flat band's edge, isn't counted. In 200 tests on coarser grids of frequencies and wavevectors, 96% gave the same result within 3%. In the others the lowest resonance moved by up to 60%, or was found on only one grid.", "The pure crystal was relaxed in each method, at 0 K and with no thermal expansion. HSE06's was relaxed in r²SCAN with the hybrid's change in the forces and stress added, as found in a supercell of 64 atoms.", "Its harmonic force constants come from moving each atom by ±0.02 Å, in r²SCAN in a supercell of 216 atoms. HSE06's and PBEsol's are those, plus the method's own difference from r²SCAN in 64 atoms. Each supercell has one k-point, away from Γ, and a cutoff of 420 eV. The host's In has its d shell in the PAW core. The dipoles' long-range part has VASP's Born charges in PBEsol, and the electronic permittivity in r²SCAN from our DFT code. It's multiplied by 1.01 in HSE06 and 0.87 in PBEsol, as fitted to their distant force constants.", "Its third- and fourth-order constants were fitted to the forces in small, randomly shaken supercells, in r²SCAN and in PBEsol. HSE06 has no fit of its own. It takes r²SCAN's, with the third order multiplied by 1.04, the ratio of the two methods' cubic forces in one shaken supercell.", "The conductivity is the lattice's alone, with three-phonon, four-phonon and natural isotope scattering, and is a mean over directions unless one is named. Relaxation times were summed over a mesh of 29,791 wavevectors, except in the three lowest branches, which our own script summed over 6,000 distinct ones that crowd towards Γ. There the three- and four-phonon rates are interpolated, with the three-phonon ones near Γ calculated on meshes two and four times as fine. For longer waves than were calculated, both are taken to fall as the square of the frequency. What the full solution of the Boltzmann equation adds to the relaxation times' result was taken from a mesh of 9,261 wavevectors, and the tunnelling between branches was added."], "known_error": "This method missed our pass mark against measurements at 300 K. For 11 impurities that give few free carriers, r²SCAN's added thermal resistivity is typically off by a factor of 1.6, either way, where the mark was 1.5. The worst three are off by 2.5 to 3, and the conductivity itself typically by 22%. Of 21 pairs of their samples that differ clearly, 15 are in the right order. A twelfth impurity gave no result. It's much worse for dopants that give free carriers. For five in Si, 3C-SiC and GaN, the measured added resistivity is typically four times r²SCAN's, and can be far more, probably because the carriers' own scattering is left out. So these values aren't those of a crystal with that many free carriers. The change in the force constants is cut off beyond the nearest atoms, in every method alike. Against r²SCAN's own forces for a frozen sound wave, on ten dopants, that put the bonds' part of the scattering off by about 10% in the middle of the acoustic band, and by a typical factor of 1.5 (2.7 at worst) at the lowest frequencies tested, either way. Against published calculations of 12 defects, r²SCAN's added resistivity is within 40% for nine. For three shallow dopants it's about two to four times smaller than theirs, which we haven't explained."}, "results": {"r²SCAN": {"mean_conductivity_at_300_K_without_free_carriers_W_per_m_K": {"pure": 63.4, "1e17 per cm³": 63.2, "1e18 per cm³": 61.2, "1e19 per cm³": 50.2, "1e20 per cm³": 28.9, "1e21 per cm³": 12.6}, "defects_per_cm3_that_lower_it_by": {"a tenth": 3.4e+18, "half": 7.4e+19}, "with_1e20_defects_per_cm3": {"fall_at_300_K_percent": 54, "added_thermal_resistivity_at_300_K_m_K_per_kW": 19, "conductivity_at_300_K_with_part_of_the_scattering_W_per_m_K": {"the change of mass alone": 29.5, "the change of the bonds alone": 54.6}, "other_conductivities_W_per_m_K": {"at 200 K": {"pure": 114, "with_defects": 41.0}, "at 400 K": {"pure": 41.8, "with_defects": 22.4}, "at 600 K": {"pure": 23.1, "with_defects": 15.2}, "with boundaries that limit free paths to 20 nm, at 300 K": {"pure": 5.05, "with_defects": 4.08}, "with boundaries that limit free paths to 100 nm, at 300 K": {"pure": 14.2, "with_defects": 9.33}, "with boundaries that limit free paths to 1000 nm, at 300 K": {"pure": 36.9, "with_defects": 18.1}}, "below_which_half_of_the_heat_is_carried_by_relaxation_times_at_300_K": {"frequency_THz": {"pure": 1.5}, "free_path_nm": {"pure": 620}}, "mean_scattering_rates_of_phonons_at_300_K_per_ns": {"0.5 THz": {"by_the_defects": 0.038, "by_their_mass_alone": 0.037, "by_their_bonds_alone": 0.0026, "in_the_pure_crystal": 1.2}, "1 THz": {"by_the_defects": 1.1, "by_their_mass_alone": 1.2, "by_their_bonds_alone": 0.06, "in_the_pure_crystal": 5.0}, "1.5 THz": {"by_the_defects": 28, "by_their_mass_alone": 34, "by_their_bonds_alone": 0.89, "in_the_pure_crystal": 5.9}, "2 THz": {"by_the_defects": 36, "by_their_mass_alone": 24, "by_their_bonds_alone": 12, "in_the_pure_crystal": 20}}}, "lowest_resonance": "none up to 3.2 THz, below which over 90% of the pure crystal's heat is carried", "the_guest's_neighbours": [{"to": "4 P", "distance_Å": 2.62, "stretching_constant_eV_per_Å2": 5.3}], "In's_neighbours_in_the_pure_crystal": [{"to": "4 P", "distance_Å": 2.58, "stretching_constant_eV_per_Å2": 5.6}], "principal_stiffnesses_against_moving_that_atom_alone_eV_per_Å2": {"Pb": [9.4, 9.4, 9.4], "In in the pure crystal": [9.1, 9.1, 9.1]}}, "HSE06": {"mean_conductivity_at_300_K_without_free_carriers_W_per_m_K": {"pure": 70.2, "1e17 per cm³": 69.9, "1e18 per cm³": 67.7, "1e19 per cm³": 55.5, "1e20 per cm³": 31.6, "1e21 per cm³": 13.5}, "defects_per_cm3_that_lower_it_by": {"a tenth": 3.5e+18, "half": 7.1e+19}, "with_1e20_defects_per_cm3": {"fall_at_300_K_percent": 55, "added_thermal_resistivity_at_300_K_m_K_per_kW": 17, "conductivity_at_300_K_with_part_of_the_scattering_W_per_m_K": {"the change of mass alone": 32.1, "the change of the bonds alone": 61.0}, "other_conductivities_W_per_m_K": {"at 200 K": {"pure": 124, "with_defects": 44.5}, "at 400 K": {"pure": 46.4, "with_defects": 24.6}, "at 600 K": {"pure": 26.5, "with_defects": 16.9}, "with boundaries that limit free paths to 20 nm, at 300 K": {"pure": 5.17, "with_defects": 4.18}, "with boundaries that limit free paths to 100 nm, at 300 K": {"pure": 14.8, "with_defects": 9.74}, "with boundaries that limit free paths to 1000 nm, at 300 K": {"pure": 39.8, "with_defects": 19.5}}, "below_which_half_of_the_heat_is_carried_by_relaxation_times_at_300_K": {"frequency_THz": {"pure": 1.6}, "free_path_nm": {"pure": 690}}, "mean_scattering_rates_of_phonons_at_300_K_per_ns": {"0.5 THz": {"by_the_defects": 0.033, "by_their_mass_alone": 0.033, "by_their_bonds_alone": 0.0019, "in_the_pure_crystal": 1.1}, "1 THz": {"by_the_defects": 0.9, "by_their_mass_alone": 0.99, "by_their_bonds_alone": 0.044, "in_the_pure_crystal": 4.9}, "1.5 THz": {"by_the_defects": 20, "by_their_mass_alone": 25, "by_their_bonds_alone": 0.56, "in_the_pure_crystal": 4.6}, "2 THz": {"by_the_defects": 38, "by_their_mass_alone": 30, "by_their_bonds_alone": 8.4, "in_the_pure_crystal": 17}}}, "lowest_resonance": "none up to 3.5 THz, below which over 90% of the pure crystal's heat is carried", "the_guest's_neighbours": [{"to": "4 P", "distance_Å": 2.61, "stretching_constant_eV_per_Å2": 5.7}], "In's_neighbours_in_the_pure_crystal": [{"to": "4 P", "distance_Å": 2.56, "stretching_constant_eV_per_Å2": 5.8}], "principal_stiffnesses_against_moving_that_atom_alone_eV_per_Å2": {"Pb": [10.0, 10.0, 10.0], "In in the pure crystal": [9.4, 9.4, 9.4]}}, "PBEsol": {"mean_conductivity_at_300_K_without_free_carriers_W_per_m_K": {"pure": 52.4, "1e17 per cm³": 52.3, "1e18 per cm³": 50.9, "1e19 per cm³": 42.9, "1e20 per cm³": 25.9, "1e21 per cm³": 11.9}, "defects_per_cm3_that_lower_it_by": {"a tenth": 4.2e+18, "half": 9.6e+19}, "with_1e20_defects_per_cm3": {"fall_at_300_K_percent": 51, "added_thermal_resistivity_at_300_K_m_K_per_kW": 20, "conductivity_at_300_K_with_part_of_the_scattering_W_per_m_K": {"the change of mass alone": 26.0, "the change of the bonds alone": 45.4}, "other_conductivities_W_per_m_K": {"at 200 K": {"pure": 97.6, "with_defects": 37.5}, "at 400 K": {"pure": 34.2, "with_defects": 19.8}, "at 600 K": {"pure": 18.5, "with_defects": 13.0}, "with boundaries that limit free paths to 20 nm, at 300 K": {"pure": 4.65, "with_defects": 3.81}, "with boundaries that limit free paths to 100 nm, at 300 K": {"pure": 12.4, "with_defects": 8.45}, "with boundaries that limit free paths to 1000 nm, at 300 K": {"pure": 30.6, "with_defects": 16.2}}, "below_which_half_of_the_heat_is_carried_by_relaxation_times_at_300_K": {"frequency_THz": {"pure": 1.4}, "free_path_nm": {"pure": 630}}, "mean_scattering_rates_of_phonons_at_300_K_per_ns": {"0.5 THz": {"by_the_defects": 0.044, "by_their_mass_alone": 0.044, "by_their_bonds_alone": 0.0029, "in_the_pure_crystal": 1.5}, "1 THz": {"by_the_defects": 1.4, "by_their_mass_alone": 1.7, "by_their_bonds_alone": 0.07, "in_the_pure_crystal": 4.5}, "1.5 THz": {"by_the_defects": 33, "by_their_mass_alone": 42, "by_their_bonds_alone": 1.9, "in_the_pure_crystal": 9.6}, "2 THz": {"by_the_defects": 27, "by_their_mass_alone": 16, "by_their_bonds_alone": 12, "in_the_pure_crystal": 27}}}, "lowest_resonance": "none up to 2.9 THz, below which over 90% of the pure crystal's heat is carried", "the_guest's_neighbours": [{"to": "4 P", "distance_Å": 2.62, "stretching_constant_eV_per_Å2": 5.4}], "In's_neighbours_in_the_pure_crystal": [{"to": "4 P", "distance_Å": 2.57, "stretching_constant_eV_per_Å2": 5.6}], "principal_stiffnesses_against_moving_that_atom_alone_eV_per_Å2": {"Pb": [9.2, 9.2, 9.2], "In in the pure crystal": [8.9, 8.9, 8.9]}}}, "agreement": "At 300 K, 1e20 of these defects per cm³ lower the mean conductivity by 54% in r²SCAN, 55% in HSE06 and 51% in PBEsol. So the methods agree closely on the added resistivity, whose largest value is 1.12 times the smallest. Beside that of the In that it replaces, the guest's mean stiffness is 3% higher in r²SCAN, 7% higher in HSE06 and 3% higher in PBEsol. In every method the change of mass alone scatters more than that of the bonds. None of them has a resonance in the range that was searched.", "structure": {"host": {"cell_in_Å": {"r²SCAN": {"a": 5.947}, "HSE06": {"a": 5.922}, "PBEsol": {"a": 5.932}}, "sites_in_r²SCAN": [["In", "4a", 0.0, 0.0, 0.0], ["P", "4c", 0.25, 0.25, 0.25]], "starting_structure": "a measured one from the Crystallography Open Database"}, "the_guest's_place_in_r²SCAN_as_fractions_of_the_cell": [0.0, 0.0, 0.0], "nearby_atoms_in_r²SCAN_in_Å_from_the_guest_with_x_along_a_and_y_in_the_plane_of_a_and_b": [["Pb", 0.0, 0.0, 0.0], ["P", 1.52, 1.52, 1.51], ["P", -1.52, -1.52, 1.52], ["P", -1.51, 1.52, -1.52], ["P", 1.52, -1.51, -1.52], ["In", 3.0, 3.0, -0.03], ["In", -3.0, -3.0, -0.03], ["In", -3.0, -0.03, -3.0], ["In", 0.03, 3.0, -3.0], ["In", 3.0, -0.03, 3.0], ["In", 0.03, -3.0, 3.0], ["In", 3.0, -3.0, 0.03], ["In", -0.02, -3.0, -3.0], ["In", 3.0, 0.03, -3.0], ["In", -3.0, 3.0, 0.03], ["In", -3.0, 0.03, 3.0], ["In", -0.02, 3.0, 3.0]]}, "notes": {"on all the methods": ["These values are for this defect alone, spread at random, with no clusters or precipitates. The higher concentrations may be far more than the crystal can dissolve.", "A charged defect comes with free carriers or with other defects that balance its charge, and their own scattering is left out, as is any heat that carriers conduct. For a shallow dopant, the free carriers can scatter more than the dopant does.", "The charge's pull on the ions is included only within the supercell. In 16 tests in r²SCAN, carrying it on to 11 Å by Coulomb's law typically raised the added resistivity by about 10% (from −4 to +21%), so it's probably a little low here, unless other charges screen that pull. The rates at the lowest frequencies typically rose by half, and at most nearly threefold, while some others fell. In 56 more tests it moved the lowest resonance by over 10% in about a tenth, and at most by a factor of two.", "Spin–orbit coupling is left out.", "In r²SCAN, the added resistivity at 1e20 per cm³ changes by 1.7% without the finest mesh of wavevectors, by relaxation times, and by 2.7% if the second neighbours' own force constants come from the strain alone.", "The pure crystal's own force constants and scattering rates were calculated once beforehand, in 161 core-hours, which the runs below leave out.", "VASP prints its BRMIX warning once in a charged cell's first, rough run, since that starts from neutral atoms' density. That one is harmless."]}, "run_times": ["r²SCAN relaxation in VASP, 2 runs (64 to 216 atoms): 247 to 1,187 s each on 32 vCPUs (AMD EPYC).", "r²SCAN relaxation in VASP (64 atoms): 82 s on 16 vCPUs (Intel Xeon).", "r²SCAN force constants in VASP (64 atoms): 1,184 s on 16 vCPUs (AMD EPYC).", "the change in the force constants, and the supercell's stability, 4 runs: 1 to 3 s each on 4 vCPUs (Intel Xeon).", "r²SCAN force constants in VASP, 2 runs (216 atoms): 1,245 to 1,251 s each on 32 vCPUs (AMD EPYC, Intel Xeon).", "the T-matrix, and the Boltzmann equation in phono3py, 3 runs: 253 to 324 s each on 16 vCPUs (AMD EPYC).", "the scattering's phase shifts, for any resonances, 3 runs: 88 to 105 s each on 16 vCPUs (AMD EPYC).", "HSE06 relaxation in VASP (64 atoms): 586 s on 16 vCPUs (AMD EPYC).", "HSE06 force constants in VASP (64 atoms): 1,960 s on 16 vCPUs (AMD EPYC).", "PBEsol relaxation in VASP, 2 runs (64 atoms): 275 to 339 s each on 16 vCPUs (AMD EPYC).", "PBEsol force constants in VASP (64 atoms): 198 s on 16 vCPUs (AMD EPYC)."]}